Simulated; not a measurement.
{"material": "Sc(0001) on CoSi₂(111) (fluorite structure)", "family": "metal films on ceramics with which they would react", "design": {"metal": "Sc(0001)", "substrate": "CoSi2(111)"}, "interface": "Sc(0001) on CoSi₂(111) (fluorite structure)", "metal_structure": "hcp", "model": "A clean film on a clean face, at 0 K. It is strained to a common cell with at least six of its atoms to a layer, and never to a smaller one or a multiple of that, even where the two lattices match, so it usually meets the face at many different sites. The work of adhesion is the work to part them, or twice the metal's surface energy if that is less. The contact angle follows from it by the Young–Dupré equation.", "method": "r²SCAN+rVV10 with PAW at 450 eV, in the DFT code. The learned potential PET-MAD searched for the face's reconstruction and the film's placing, and DFT relaxed the lowest that it found, with the ceramic's lower half held and the film's outer layers rigid. There is no dipole correction. Each material's crystal and surface energy, and an insulator's band edges, were calculated once beforehand, and aren't among this design's timed runs.", "check_against_measurements": {"summary": "This method failed its check. On 45 pairs that would react, changes in the work of adhesion were 1.3 J/m² from those of liquid drops, mostly read at second hand, where 0.45 was allowed and predicting none gives 0.94. Under half of the large changes had the right sign. The drops' works were divided by 0.78, for temperature. A real drop lies on the products of its reaction, while this film lies on the unreacted crystal. The angle was not scored, and the height and any barrier are unchecked.", "properties": {}}, "caution": "Some of these results are doubtful; see the notes after them.", "work_of_adhesion_J_per_m2": 3.0, "work_to_part_J_per_m2": 4.01, "work_to_part_before_sides_relax_J_per_m2": 4.97, "work_to_part_by_PET_MAD_J_per_m2": 3.39, "given_back_as_sides_relax_J_per_m2": {"film": 0.84, "ceramic": 0.12}, "contact_angle_degrees": 0, "metal_surface_energy_J_per_m2": 1.5, "ceramic_surface_energy_mean_of_both_faces_J_per_m2": 1.98, "first_layer_above_highest_ceramic_atom_angstrom": 1.7, "first_layer_to_nearest_ceramic_atom": {"Sc–Si": {"least_angstrom": 2.5, "mean_angstrom": 2.62, "film_atoms": 9, "film_atoms_near_the_least": 9, "near_means_within_angstrom": 0.35}, "Sc–Co": {"least_angstrom": 2.74, "mean_angstrom": 2.88, "film_atoms": 9, "film_atoms_near_the_least": 9, "near_means_within_angstrom": 0.35}}, "in_the_top_angstrom_of_a_cell_of_the_bare_face": "1 Si and 1 Co", "area_angstrom2": 85.4, "film_principal_strains": [-0.0027, -0.0027], "angle_as_laid_between_film_shortest_in_plane_bond_and_face_shortest_repeat_degrees": 19.1, "k_mesh": [3, 3, 1], "crystals": ["CoSi₂ is indexed in Fm-3m, with a = 5.308 Å, as DFT relaxed it. It started from the Crystallography Open Database's entry 1008148, which PET-MAD relaxed first."], "structure_relaxed_by_PET_MAD": {"cell_angstrom": [[-1.877, 9.751, 0.0], [-7.506, -6.501, 0.0], [0.0, 0.0, 28.268]], "elements": ["Si", "Si", "Si", "Si", "Si", "Si", "Si", "Co", "Co", "Co", "Co", "Co", "Co", "Co", "Si", "Si", "Si", "Si", "Si", "Si", "Si", "Si", "Si", "Si", "Si", "Si", "Si", "Si", "Co", "Co", "Co", "Co", "Co", "Co", "Co", "Si", "Si", "Si", "Si", "Si", "Si", "Si", "Si", "Si", "Si", "Si", "Si", "Si", "Si", "Co", "Co", "Co", "Co", "Co", "Co", "Co", "Si", "Si", "Si", "Si", "Si", "Si", "Si", "Sc", "Sc", "Sc", "Sc", "Sc", "Sc", "Sc", "Sc", "Sc", "Sc", "Sc", "Sc", "Sc", "Sc", "Sc", "Sc", "Sc", "Sc", "Sc", "Sc", "Sc", "Sc", "Sc", "Sc", "Sc", "Sc", "Sc", "Sc", "Sc", "Sc", "Sc", "Sc", "Sc", "Sc", "Sc", "Sc"], "positions_angstrom": [[-3.748, 2.173, 5.5], [-1.872, 5.423, 5.5], [-7.501, 2.173, 5.5], [-1.872, -1.078, 5.5], [-7.501, -4.328, 5.5], [-5.625, -1.078, 5.5], [-5.625, 5.423, 5.5], [-5.623, 1.09, 6.154], [-3.746, 4.341, 6.154], [-1.869, 7.591, 6.154], [-3.746, -2.16, 6.154], [-1.869, 1.09, 6.154], [-7.499, -2.16, 6.154], [-7.499, 4.341, 6.154], [-7.498, 0.007, 6.939], [-5.622, 3.257, 6.939], [-3.745, 6.508, 6.939], [-5.622, -3.243, 6.939], [-3.745, 0.007, 6.939], [-1.869, 3.257, 6.939], [-7.498, -6.494, 6.939], [-5.63, 1.084, 8.44], [-3.753, 4.334, 8.44], [-1.876, 7.584, 8.44], [-3.753, -2.167, 8.44], [-1.876, 1.084, 8.44], [-7.506, -2.167, 8.44], [-7.506, 4.334, 8.44], [-7.506, 0.0, 9.237], [-5.63, 3.25, 9.237], [-3.753, 6.501, 9.237], [-5.63, -3.25, 9.237], [-3.753, 0.0, 9.237], [-1.877, 3.25, 9.237], [0.0, 0.0, 9.237], [-3.761, 2.163, 10.006], [-1.866, 5.413, 10.006], [-7.517, 2.168, 9.994], [-1.869, -1.071, 9.994], [-7.498, -4.343, 9.993], [-5.628, -1.082, 10.038], [-5.628, 5.429, 10.005], [-7.499, -0.015, 11.511], [-5.661, 3.271, 11.496], [-3.712, 6.517, 11.497], [-5.618, -3.243, 11.51], [-3.763, 0.001, 11.51], [-1.878, 3.208, 11.495], [-1.874, 9.749, 11.497], [-3.8, 2.135, 12.356], [-1.825, 5.386, 12.356], [-7.532, 2.194, 12.318], [-1.836, -1.078, 12.32], [-7.519, -4.375, 12.317], [-5.628, -1.086, 12.425], [-5.629, 5.47, 12.355], [-5.765, 1.135, 12.966], [-3.752, 4.332, 12.752], [-1.851, 7.589, 13.015], [-3.641, -2.077, 12.962], [-1.881, 1.058, 13.015], [-7.478, -2.314, 12.966], [-7.523, 4.352, 13.015], [-10.982, 2.5, 15.116], [-7.057, 6.719, 14.696], [-11.107, -0.31, 14.579], [-9.228, 5.009, 15.117], [-5.441, 3.529, 14.576], [-11.595, 6.525, 14.576], [-7.944, 2.241, 15.116], [-6.03, 10.025, 14.679], [-9.414, 9.265, 14.678], [-5.631, 8.887, 17.594], [-8.248, 6.933, 17.601], [-5.037, 5.758, 17.449], [-10.728, 4.621, 17.643], [-7.515, 3.733, 17.643], [-6.214, 12.253, 17.447], [-9.894, 1.394, 17.642], [-8.633, 10.18, 17.594], [-11.25, 7.989, 17.448], [-11.258, 2.893, 20.175], [-6.254, 7.227, 20.175], [-10.633, -0.357, 20.175], [-8.756, 5.06, 20.175], [-5.628, 3.977, 20.175], [-11.884, 6.144, 20.175], [-8.13, 1.81, 20.175], [-6.879, 10.477, 20.175], [-9.382, 8.31, 20.175], [-5.628, 9.033, 22.768], [-8.13, 6.866, 22.768], [-5.003, 5.782, 22.768], [-10.633, 4.699, 22.768], [-7.505, 3.616, 22.768], [-6.254, 12.283, 22.768], [-10.007, 1.449, 22.768], [-8.756, 10.116, 22.768], [-11.258, 7.949, 22.768]]}, "structure_relaxed_by_DFT": {"cell_angstrom": [[-1.877, 9.751, 0.0], [-7.506, -6.501, 0.0], [0.0, 0.0, 28.268]], "elements": ["Si", "Si", "Si", "Si", "Si", "Si", "Si", "Co", "Co", "Co", "Co", "Co", "Co", "Co", "Si", "Si", "Si", "Si", "Si", "Si", "Si", "Si", "Si", "Si", "Si", "Si", "Si", "Si", "Co", "Co", "Co", "Co", "Co", "Co", "Co", "Si", "Si", "Si", "Si", "Si", "Si", "Si", "Si", "Si", "Si", "Si", "Si", "Si", "Si", "Co", "Co", "Co", "Co", "Co", "Co", "Co", "Si", "Si", "Si", "Si", "Si", "Si", "Si", "Sc", "Sc", "Sc", "Sc", "Sc", "Sc", "Sc", "Sc", "Sc", "Sc", "Sc", "Sc", "Sc", "Sc", "Sc", "Sc", "Sc", "Sc", "Sc", "Sc", "Sc", "Sc", "Sc", "Sc", "Sc", "Sc", "Sc", "Sc", "Sc", "Sc", "Sc", "Sc", "Sc", "Sc", "Sc", "Sc"], "positions_angstrom": [[-3.748, 2.173, 5.5], [-1.872, 5.423, 5.5], [-7.501, 2.173, 5.5], [-1.872, -1.078, 5.5], [-7.501, -4.328, 5.5], [-5.625, -1.078, 5.5], [-5.625, 5.423, 5.5], [-5.623, 1.09, 6.154], [-3.746, 4.341, 6.154], [-1.869, 7.591, 6.154], [-3.746, -2.16, 6.154], [-1.869, 1.09, 6.154], [-7.499, -2.16, 6.154], [-7.499, 4.341, 6.154], [-7.498, 0.007, 6.939], [-5.622, 3.257, 6.939], [-3.745, 6.508, 6.939], [-5.622, -3.243, 6.939], [-3.745, 0.007, 6.939], [-1.869, 3.257, 6.939], [-7.498, -6.494, 6.939], [-5.63, 1.084, 8.44], [-3.753, 4.334, 8.44], [-1.876, 7.584, 8.44], [-3.753, -2.167, 8.44], [-1.876, 1.084, 8.44], [-7.506, -2.167, 8.44], [-7.506, 4.334, 8.44], [-7.506, 0.0, 9.237], [-5.63, 3.25, 9.237], [-3.753, 6.501, 9.237], [-5.63, -3.25, 9.237], [-3.753, 0.0, 9.237], [-1.877, 3.25, 9.237], [0.0, 0.0, 9.237], [-3.76, 2.164, 10.013], [-1.869, 5.413, 10.014], [-7.517, 2.168, 10.013], [-1.87, -1.073, 10.013], [-7.5, -4.344, 10.012], [-5.629, -1.083, 10.049], [-5.629, 5.426, 10.013], [-7.505, -0.003, 11.493], [-5.666, 3.26, 11.48], [-3.726, 6.528, 11.48], [-5.628, -3.247, 11.493], [-3.757, 0.001, 11.492], [-1.866, 3.215, 11.48], [-1.876, 9.751, 11.514], [-3.776, 2.14, 12.357], [-1.84, 5.411, 12.358], [-7.52, 2.184, 12.372], [-1.856, -1.079, 12.371], [-7.514, -4.354, 12.369], [-5.63, -1.084, 12.414], [-5.642, 5.452, 12.358], [-5.726, 1.125, 12.917], [-3.753, 4.334, 12.707], [-1.861, 7.595, 13.023], [-3.669, -2.103, 12.918], [-1.875, 1.065, 13.023], [-7.492, -2.274, 12.921], [-7.523, 4.344, 13.023], [-10.943, 2.464, 15.084], [-7.141, 6.686, 14.591], [-11.185, -0.309, 14.498], [-9.284, 4.999, 15.081], [-5.399, 3.469, 14.498], [-11.566, 6.59, 14.498], [-7.925, 2.296, 15.082], [-5.965, 9.969, 14.58], [-9.401, 9.355, 14.576], [-5.62, 8.859, 17.53], [-8.282, 6.942, 17.533], [-5.034, 5.756, 17.428], [-10.756, 4.613, 17.599], [-7.513, 3.764, 17.598], [-6.214, 12.263, 17.427], [-9.871, 1.379, 17.599], [-8.611, 10.208, 17.529], [-11.26, 7.989, 17.426], [-11.257, 2.891, 20.126], [-6.253, 7.224, 20.126], [-10.631, -0.36, 20.126], [-8.755, 5.058, 20.126], [-5.627, 3.974, 20.126], [-11.882, 6.141, 20.126], [-8.129, 1.807, 20.126], [-6.878, 10.475, 20.126], [-9.38, 8.308, 20.126], [-5.627, 9.03, 22.718], [-8.129, 6.863, 22.718], [-5.002, 5.78, 22.718], [-10.631, 4.696, 22.718], [-7.504, 3.613, 22.718], [-6.253, 12.28, 22.718], [-10.006, 1.446, 22.718], [-8.755, 10.114, 22.718], [-11.257, 7.947, 22.718]]}, "work_of_adhesion_is_capped": "The calculated work to part is larger than the metal's own work of cohesion, so the work of adhesion is the latter. The work to part is the interface's, and a margin of under about 0.1 J/m² doesn't settle which would break first.", "notes_on_the_results": {"warnings": ["The first layer's atoms have moved sideways against one another by 0.7 Å in rms, so that layer has turned or rearranged under the rest of the film, and the results are for that structure. In PET-MAD this placing takes 3.39 J/m² to part, against a median of 3.39 for all 16.", "By PET-MAD's energies of known phases, these two would react, by 0.59 eV an atom. This is their contact before any new phase has grown."]}, "run_times": ["search of a film's placings with PET-MAD (99 atoms): 68 s on 16 vCPUs (AMD EPYC).", "r²SCAN+rVV10 relaxation of a slab, 5 runs (36 to 99 atoms): 38 to 892 s each on 16 vCPUs (Intel Xeon)."]}